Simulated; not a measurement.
{"formula": "TaFe2Rh", "space_group": "P4/mmm", "property": "optical response and colour of a metal", "method": {"name": "r²SCAN", "program": "dft", "known_error": "In our tests on 21 metals, its reflectance near 633 nm missed the measured one by 4 percentage points in the median, but by 19 to 28 in copper, TiN and AuAl₂, and in an earlier test by 38 in VN."}, "notes": ["The spectrum is that of independent particles, without local fields or spin–orbit coupling. The free electrons' damping isn't calculated, but taken as 0.1 eV. The transitions between bands are smeared by 0.1 eV, and their lifetimes, which would smooth peaks and dips, are left out.", "A reflectance is a flat surface's at normal incidence, and the colour is that of its mirror reflection in daylight. They and ε are means over polarisations. The film is free-standing and has that mean ε, and the sunlight is AM1.5G. The sphere is far smaller than the wavelength, and a value for a range is a mean over photon energy.", "These are the figures of the magnetic order that is given, and can change much with that order. The plasma energy and colour can be far off if the moments are false.", "The lowest plasmon is taken as the first energy at which ε₁ rises through zero with an ε₂ under 2, or under 5 if that zero is sharp. The strongest peak of energy loss can lie far higher. Over 8 eV ε₁ often grazes zero, so the plasmon can be many eV wide, and another zero could have counted. Its energy hasn't been tested against measurement.", "The remaining notes are on the crystal's structure and ground state.", "r²SCAN puts the magnetic metals Cr, Fe and Co too low in energy beside many of their compounds, so one that has been made can seem unstable, most of all where that element is among its competing phases.", "r²SCAN can give a metal moments that are too large, or that the real one lacks, and can choose the wrong order."], "structure": {"cell": {"a": 3.746, "c": 3.873}, "sites": [["Ta", "1a", 0, 0, 0], ["Fe", "2e", 0, 0.5, 0.5], ["Rh", "1c", 0.5, 0.5, 0]], "relaxed_in": "r²SCAN", "starting_structure": "a calculated one from the Alexandria database"}, "values": {"unscreened_plasma_energy_of_free_electrons_eV": 4.43, "polarisation_of_plasmon_and_onset": "none, as they are those of the mean ε", "lowest_plasmon_eV": 15.32, "interband_onset_eV": null, "reflectance_percent": {"450 nm": 63, "550 nm": 58, "633 nm": 56, "650 nm": 55}, "permittivity_at_633_nm": {"ε1": 17, "ε2": 31}, "interband_ε2": {"0.5 eV": 30, "0.75 eV": 30, "1 eV": 29, "1.25 eV": 24, "1.5 eV": 24, "2 eV": 31, "3 eV": 26, "5 eV": 10}, "colour_CIELAB": {"L*": 81, "a*": -1, "b*": -4, "C*": 4}, "sunlight_absorbed_by_an_opaque_piece_percent": 42, "daylight_through_a_10_nm_film_percent": 12, "width_of_hyperbolic_range_eV": 0.0, "absorption_of_a_small_sphere_in_water_um2_per_um3": {"400 to 700 nm": 7.4, "700 to 1350 nm": 3.8}, "mean_interband_ε2_from_800_to_2500_nm": 28}, "ground_state": {"method": "r²SCAN", "program": "dft", "energy_above_hull_meV_per_atom": 107, "magnetic_order": "ferrimagnetic"}, "notes_on_the_results": {"notes": ["The free electrons' plasma energy is 4.43 eV (4.4 across c and 4.5 along c). The mean ε₁ first rises through zero at 0.80 eV, but with an ε₂ of 32 that is too damped to count as a plasmon. The lowest zero that is sharp, or has little loss, is the plasmon at 15.32 eV.", "Up to 8 eV, the mean ε₂ of the transitions between bands has a local peak of 36 at 2.6 eV. It is already over 1 at 0.3 eV, the lowest energy that is looked at, so no onset is given. A clear window, in which it stays under 1 just above the plasmon, is looked for only where the plasmon lies under 5 eV.", "The absorption of a small sphere of it in water has no strong, clear peak between 0.5 and 5 eV, but rises to 49 μm² per μm³ by 5 eV. The sphere's plasmon needs ε₁ near −3.5 and a small ε₂.", "From 2.71 eV to 2.78 eV, ε₁ is negative for one polarisation and positive for another. But to count as hyperbolic it has to be larger in size than ε₂ in both, and no such range is 0.05 eV wide. Within that stretch it comes nearest at 2.73 eV, where ε is −1.8 + 39i across c and 0.85 + 28i along c."]}, "run_times": {"this_property": ["r²SCAN single point with independent-particle optics (4 atoms, 3,920 k-points, 1,960-point k-mesh for the optics, 71 bands, k·p interpolation between the k-points, spin-polarised): 2.7 min on 4 vCPUs (Intel Xeon)."]}}